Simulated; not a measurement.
{"formula": "Hf2Cr3Ir", "space_group": "P6_3/mmc", "property": "Mössbauer parameters", "of": {"nucleus": "193Ir"}, "method": {"name": "r²SCAN", "program": "dft", "known_error": "These runs use the DFT code's usual PAW data, as the ground state did."}, "notes": ["The hyperfine field rests on the calculated magnetic order, leaves out its orbital and dipolar parts, which can be as large, and isn't given as a value. It has hardly been tested at this nucleus, and may be several times off.", "Spin–orbit coupling is left out, which can move the gradients at and beside Hf and Ir. In our tests it moved some heavy elements' by next to nothing, and Bi's in Bi₂Se₃ by over half.", "The gradients are those of the magnetic state, whose order, uneven filling of the orbitals or slight distortion can give a site a gradient or an asymmetry that the structure's symmetry forbids.", "The remaining notes are on the crystal's structure and ground state.", "r²SCAN puts the magnetic metals Cr, Fe and Co too low in energy beside many of their compounds, so one that has been made can seem unstable, most of all where that element is among its competing phases.", "A non-collinear magnetic order, of which none was calculated, may be lower.", "r²SCAN can give a metal moments that are too large, or that the real one lacks, and can choose the wrong order."], "caution": "The crystal's structure or ground state is in some doubt; see the notes after the results.", "values": {"sites": {"Ir": {"isomer_shift_mm_per_s": 1.79, "quadrupole_splitting_mm_per_s": -1.96, "Vzz_1e21_V_per_m2": -12.5, "asymmetry": 0.36, "Vzz_axis": "at 42° to its shortest bond (to Cr)", "contact_hyperfine_field_T": null}}}, "structure": {"cell": {"a": 5.05, "c": 8.583}, "sites": [["Hf", "4f", "1/3", "2/3", 0.0656], ["Cr", "6h", 0.8279, 0.6558, 0.25], ["Ir", "2a", 0, 0, 0]], "relaxed_in": "r²SCAN", "starting_structure": "a calculated one, made by putting other elements into a structure from the Materials Project or the Crystallography Open Database and relaxing it with the learned potential PET-OMat"}, "ground_state": {"method": "r²SCAN", "program": "dft", "energy_above_hull_meV_per_atom": 106, "magnetic_order": "ferrimagnetic"}, "notes_on_the_results": {"notes": ["The parameters are for atoms at rest. Velocities are for the γ ray of 73 keV. The splitting has the sign of eQVzz, for the ground level's tabulated quadrupole moment Q of +751 mb (Stone, IAEA, INDC(NDS)-0833, 2021).", "At Ir the calculation gives a contact hyperfine field of −15.6 T, counted as positive along the crystal's net spin moment.", "By Löwdin's projections in the DFT code, Ir's d orbitals hold 7.92 electrons, and dxy + dx²−y² − (dxz + dyz)/2 − dz² is +0.01, with z along the axis of Vzz. These counts move charge from anions to cations, so they compare only between sites with like neighbours, and to about 0.03 electron. A positive imbalance makes Vzz more positive, but uneven p orbitals, which aren't counted, often outweigh it.", "The isomer shift is against Ir metal, from the density at the nucleus by a straight line that is fitted to the measured shifts of 7 sites. So few sites make the known error itself unsure, and five of them are complex ions, which we calculated in salts of our own choice.", "The remaining notes are on the crystal's structure and ground state.", "In its magnetic order, a distortion strains the crystal by up to 2.6% and shifts atoms by up to 0.03 Å, which is averaged out in the structure that is given."]}, "run_times": {"this_property": ["r²SCAN single point with electric field gradients (12 atoms, 960 k-points, spin-polarised): 79 s on 16 vCPUs (Intel Xeon).", "r²SCAN single point with electric field gradients on a coarser k-mesh as a check (12 atoms, 500 k-points, spin-polarised): 56 s on 16 vCPUs (Intel Xeon).", "r²SCAN single point (12 atoms, 600 k-points, spin-polarised): 71 s on 16 vCPUs (AMD EPYC).", "Together these used 55 vCPU-minutes."]}}